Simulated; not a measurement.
{"material": "Fd-3m LaPt₂(111) on Fm-3m Ir(111)", "family": "joints between two conductors", "design": {"substrate": "Ir", "film": "LaPt2", "fit": 1}, "method": "One abrupt interface between two stoichiometric slabs in vacuum, at 0 K, with the film strained to the substrate. Indices are on the axes of each space group's standard setting. Each crystal was relaxed beforehand in r²SCAN+rVV10 in VASP. The learned potential PET-MAD ranked its faces and endings, and with D3 chose the arrangement, and but for magnetic metals and some other magnets set the film's thinning and inner displacements and each slab's far face, which DFT holds as they are. r²SCAN+rVV10 in our DFT code (PAW, 480 eV, dipole correction) relaxed up to 6 Å on each side of the interface, and the same atoms of each slab alone, for up to three pairs of endings. The values are those of the pair with the highest work of separation less the cost of its two cuts, which is the potential's less what the bare slabs gain in DFT.", "check_against_measurements": {"summary": "The works were compared with published values for 30 pairs. The 6 pairs of solid elements, whose values rest on estimated surface energies, were 0.27 J/m² off (root mean square), but the 24 of a metal on a carbide, nitride or boride, mostly measured as liquid drops and then raised by 28% (the median by which the solid metals' calculated surface energies exceed their liquids' measured surface tensions), were 1.3 J/m² too high on average, and their differences hardly beat predicting none (1.15 against 1.26 J/m²). The work functions of 41 faces, nearly all of elements, were 0.31 eV off, and 0.11 eV too low on average. Works between other compounds, and the distance, are unchecked. About a fifth of the library was added after this comparison: most of its magnets, ordered alloys and semimetals, every crystal of over 24 atoms, and those with Pr, Nd or a noble gas.", "properties": {"work of separation": {"bar": "missed, with an error in a change of 1.18 J/m², against a bar of 0.45 and 1.44 for predicting no change", "least_change_taken_as_resolved": "1.45 J/m²"}, "contact potential": {"bar": "missed, with an error in a change of 0.41 eV, against a bar of 0.30 and 0.82 for predicting no change", "least_change_taken_as_resolved": "0.45 eV"}}}, "warnings": ["Nothing tests how far the two crystals would react in time, or whether this interface could be grown. Other faces, endings or oxygen contents can give very different values."], "substrate": {"formula": "Ir", "space_group": "Fm-3m", "lattice_lengths_A": [3.833, 3.833, 3.833], "face": "(111)", "cells_in_the_ending": 1, "outer_planes_before_relaxing": "Ir, Ir at 2.2 Å", "bare_work_function_eV": 5.63}, "film": {"formula": "LaPt2", "space_group": "Fd-3m", "lattice_lengths_A": [7.801, 7.801, 7.801], "face": "(111)", "cells_in_the_ending": 1, "outer_planes_before_relaxing": "Pt, La at 0.6 Å, Pt₃ at 2.3 Å", "on_the_relaxed_bare_face": "each element's outermost atom lies at a depth of 0.0 Å for Pt and 0.3 Å for La", "note": "The lattice lengths are the unstrained crystal's, and the bare levels the strained film's.", "bare_work_function_eV": 3.96}, "fit": "1 cell of LaPt₂(111) on 4 of Ir(111), with [1-10] along [10-1], in 25.4 Å² and 42 atoms; the film is strained by −1.7% and −1.7% in the plane and +1.8% along its normal", "values": {"work_of_separation_J_per_m2": 3.81, "shortest_distance_across_A": 2.72, "contact_potential_eV": -1.67}, "standard_errors": {"work_of_separation_J_per_m2": 0.06, "contact_potential_eV": 0.31, "shortest_distance_across_A": 0.1}, "definitions": {"work_of_separation_J_per_m2": "The energy to part the interface into two relaxed slabs, with the film still strained.", "shortest_distance_across_A": "The shortest distance between an atom of the substrate and one of the film.", "contact_potential_eV": "The film's work function less the substrate's, on the bare faces that join.", "standard_errors": "Rough allowances for tied endings, a field in a slab, charge in r²SCAN's bands or a semimetal's gap on the k-mesh. They aren't statistical, and leave out the method's own error."}, "search": ["the learned potential PET-MAD, with D3's dispersion, relaxed 48 placings of 3 pairs of endings, and has a work of separation of 3.90 J/m² for this one", "LaPt₂ ends, before relaxing and in one cell of its face, in Pt, La at 0.6 Å, Pt₃ at 2.3 Å"], "other_endings": ["in the same DFT with LaPt₂ ending in La, Pt at 0.6 Å, La at 1.1 Å, Pt₃ at 2.8 Å, which ranks 0.07 J/m² behind: contact potential −2.30 eV and work of separation 3.94 J/m², with a bare work function of 3.33 eV for LaPt₂ and La–Ir nearest across (its joined cell's furthest atom, of La, moved 0.41 Å)", "in the same DFT with LaPt₂ ending in La, Pt₃ at 1.7 Å, which ranks 1.24 J/m² behind: contact potential −3.28 eV and work of separation 2.57 J/m², with a bare work function of 2.36 eV for LaPt₂ and La–Ir nearest across (its joined cell's furthest atom, of La, moved 0.11 Å)", "another pair of endings ties with the first, in this ranking or in the potential's alone, so its values could have come first"], "bonding": "shortest distance across 2.72 Å (Pt–Ir, the film's atom first); contacts within 1.17 times their covalent radii and 0.7 Å of both atoms' shortest: Pt–Ir 11.8 per nm² at 2.72 Å, La–Ir 11.8 per nm² at 2.99–3.00 Å", "structure": {"cell_A": [[5.42, 0.0, 0.0], [-2.71, 4.694, 0.0], [0.0, 0.0, 40.32]], "symbols": "Ir Ir Ir Ir Ir Ir Ir Ir Ir Ir Ir Ir Ir Ir Ir Ir Ir Ir Ir Ir Ir Ir Ir Ir La Pt Pt Pt La Pt La Pt Pt Pt La Pt La Pt Pt Pt La Pt", "substrate_atoms": 24, "positions_from_the_learned_potential_A": [[1.36, 0.78, 7.11], [0.0, 1.56, 9.27], [0.0, 0.0, 11.47], [1.35, 0.78, 13.7], [-0.0, 1.56, 15.94], [-0.0, 0.0, 18.12], [0.0, 3.13, 7.11], [-1.35, 3.91, 9.27], [-1.36, 2.35, 11.47], [-0.0, 3.13, 13.74], [-1.36, 3.92, 15.94], [4.05, 2.34, 18.11], [4.07, 0.78, 7.11], [2.71, 1.56, 9.27], [2.71, -0.0, 11.47], [4.07, 0.78, 13.7], [2.71, 1.57, 15.84], [2.71, 0.02, 18.11], [2.71, 3.13, 7.11], [1.36, 3.91, 9.27], [1.36, 2.35, 11.47], [2.71, 3.13, 13.7], [1.36, 3.92, 15.94], [1.38, 2.34, 18.1], [5.41, 0.01, 33.21], [4.06, 2.35, 31.68], [2.73, 0.01, 31.67], [1.36, 2.33, 31.67], [5.42, 0.0, 29.91], [-0.01, 3.13, 29.36], [2.7, 1.57, 28.78], [1.36, 3.91, 27.09], [-0.0, 1.56, 27.09], [-1.36, 3.91, 27.08], [2.7, 1.57, 25.37], [5.41, 0.0, 24.83], [-0.01, 3.13, 24.13], [1.35, 0.78, 22.56], [2.71, 3.13, 22.56], [4.06, 0.78, 22.56], [0.0, 3.12, 20.65], [2.71, 1.56, 20.32]], "relaxed_positions_A": [[1.36, 0.78, 7.11], [0.0, 1.56, 9.27], [0.0, 0.0, 11.47], [1.35, 0.78, 13.69], [-0.01, 1.57, 15.93], [-0.02, 0.01, 18.09], [0.0, 3.13, 7.11], [-1.35, 3.91, 9.27], [-1.36, 2.35, 11.47], [0.0, 3.13, 13.71], [-1.36, 3.92, 15.93], [4.03, 2.35, 18.11], [4.07, 0.78, 7.11], [2.71, 1.56, 9.27], [2.71, 0.0, 11.47], [4.06, 0.78, 13.69], [2.71, 1.57, 15.83], [2.69, 0.03, 18.11], [2.71, 3.13, 7.11], [1.36, 3.91, 9.27], [1.36, 2.35, 11.47], [2.71, 3.13, 13.69], [1.35, 3.92, 15.93], [1.36, 2.34, 18.11], [5.41, 0.01, 33.21], [4.06, 2.35, 31.68], [2.73, 0.01, 31.67], [1.37, 2.33, 31.67], [5.42, -0.0, 29.9], [-0.0, 3.13, 29.36], [2.71, 1.56, 28.78], [1.36, 3.9, 27.09], [0.0, 1.56, 27.09], [-1.35, 3.91, 27.08], [2.71, 1.56, 25.37], [5.42, 0.0, 24.83], [-0.01, 3.13, 24.12], [1.35, 0.78, 22.57], [2.71, 3.13, 22.57], [4.06, 0.78, 22.57], [-0.0, 3.13, 20.65], [2.7, 1.57, 20.34]], "largest_force_eV_per_A": 0.018}, "run_times": ["structure search with the learned potential PET-MAD and D3 (42 atoms): 147 s on 16 vCPUs (AMD EPYC).", "r²SCAN+rVV10 relaxation of a slab in our DFT code, 5 runs (18 to 42 atoms): 20 to 148 s each on 16 vCPUs (AMD EPYC).", "r²SCAN+rVV10 single point of a slab in our DFT code, 5 runs (18 to 42 atoms): 72 to 175 s each on 16 vCPUs (AMD EPYC, Intel Xeon).", "r²SCAN+rVV10 relaxation of a slab in our DFT code, 2 runs (18 atoms): 49 to 150 s each on 16 vCPUs (AMD EPYC, Intel Xeon).", "r²SCAN+rVV10 single point of a slab in our DFT code, 2 runs (18 atoms): 90 to 93 s each on 16 vCPUs (AMD EPYC)."]}